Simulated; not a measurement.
{"formula": "CdMoTeO6", "space_group": "P-42_1m", "property": "Seebeck coefficient against doping and temperature", "of": {"carriers": "holes"}, "method": {"name": "Boltzmann equation at a constant relaxation time, on HSE06's bands with spin–orbit coupling, as our own script fitted them to its levels and r²SCAN's", "program": "The DFT code and BoltzTraP2 26.3.1", "known_error": "In our only tests with gaps over 1 eV in r²SCAN, on three oxides and TiCoSb, whose gaps reach 2.2 eV, it fell short of all 14 measured coefficients, typically by a third."}, "notes": ["BoltzTraP2 interpolated the bands from 186 k-points that symmetry leaves distinct, and misses further points near the edges by about 2 meV.", "Each mass is that of one parabolic band with as many holes and the same conductivity or Seebeck coefficient.", "The values without an axis are for grains of all orientations side by side.", "While one sign of carrier conducts, the coefficient depends on how the relaxation time changes with energy, and not on its length. The second set of values has scattering in proportion to the density of states, which in doped crystals missed measurements by more, nearly always falling short, and sometimes had the wrong sign.", "Doping only moves the Fermi level in the static crystal's bands, which is crude at 10²¹ per cm³. Phonon drag and polarons are left out, and whether the crystal can be so doped or so heated isn't calculated.", "The remaining notes are on the crystal's structure and ground state.", "In a wide-gap oxide of Ti, V, Nb, Ta, Mo or W, the gap in r²SCAN+rVV10 is typically 0 to 15% below the measured edge of absorption, by our tests."], "caution": "Some of these results are doubtful; see the notes after them.", "values": {"net_doping_per_cm3": [1e+18, 1e+19, 1e+20, 1e+21], "seebeck_coefficient_microvolt_per_K": {"300 K": [777, 579, 381, 190], "600 K": [830, 631, 433, 233], "900 K": [847, 648, 450, 249]}, "seebeck_coefficient_with_scattering_by_density_of_states_microvolt_per_K": {"300 K": [717, 519, 325, 160], "600 K": [829, 631, 434, 243], "900 K": [867, 669, 471, 274]}, "seebeck_coefficient_by_axis_microvolt_per_K": {"a": {"300 K": [779, 581, 384, 199], "600 K": [852, 654, 455, 258], "900 K": [872, 674, 475, 275]}, "c": {"300 K": [776, 578, 380, 185], "600 K": [814, 615, 416, 215], "900 K": [825, 626, 427, 225]}}, "conductivity_over_relaxation_time_1e18_per_ohm_m_s": {"300 K": [0.0065, 0.065, 0.64, 6.3], "600 K": [0.0055, 0.055, 0.55, 5.4], "900 K": [0.0048, 0.048, 0.48, 4.7]}, "conductivity_over_relaxation_time_by_axis_1e18_per_ohm_m_s": {"a": {"300 K": [0.0036, 0.036, 0.36, 3.5], "600 K": [0.0034, 0.034, 0.34, 3.4], "900 K": [0.0034, 0.034, 0.34, 3.4]}, "c": {"300 K": [0.012, 0.12, 1.2, 12], "600 K": [0.0097, 0.097, 0.97, 9.2], "900 K": [0.0077, 0.077, 0.77, 7.3]}}, "fermi_level_below_the_valence_band_top_eV": {"300 K": [-0.17, -0.11, -0.05, 0.02], "600 K": [-0.39, -0.27, -0.15, -0.02], "900 K": [-0.62, -0.45, -0.27, -0.08]}, "conductivity_mass_in_electron_masses": {"300 K": [4.4, 4.4, 4.4, 4.5], "600 K": [5.1, 5.1, 5.1, 5.3], "900 K": [5.8, 5.8, 5.9, 6.0]}, "seebeck_mass_in_electron_masses": {"300 K": [9.0, 9.0, 9.0, 8.8], "600 K": [6.7, 6.7, 6.7, 6.4], "900 K": [5.1, 5.1, 5.1, 4.8]}, "highest_power_factor_over_relaxation_time_1e10_W_per_m_K2_s": {"300 K": 23, "600 K": 29, "900 K": 29}, "doping_at_that_power_factor_per_cm3": {"300 K": 1e+21, "600 K": 1e+21, "900 K": 1e+21}, "seebeck_coefficient_at_that_power_factor_microvolt_per_K": {"300 K": 190, "600 K": 233, "900 K": 249}, "gap_of_these_bands_eV": 4.28}, "structure": {"cell": {"a": 5.261, "c": 8.991}, "sites": [["Cd", "2a", 0, 0, 0], ["Mo", "2c", 0, 0.5, 0.3155], ["Te", "2c", 0, 0.5, 0.7383], ["O", "4e", 0.1821, 0.6821, 0.4321], ["O", "4e", 0.2823, 0.7823, 0.7869], ["O", "4e", 0.306, 0.806, 0.1258]], "relaxed_in": "r²SCAN+rVV10", "starting_structure": "a measured one from the Crystallography Open Database"}, "ground_state": {"method": "r²SCAN+rVV10", "program": "dft", "energy_above_hull_meV_per_atom": 9, "magnetic_order": "none"}, "notes_on_the_results": {"notes": ["The bands are r²SCAN's, corrected by a fit to HSE06's own levels at 48 k-points. Near the edges the fit misses a point that is left out of it by about 12 meV, on average.", "The bands have a gap of 4.28 eV, against a gap of 3.44 eV in r²SCAN with spin–orbit coupling.", "Within 0.3 eV of their top, the valence bands have maxima at a point near k = (0.39, 0.39, 0.5) (one valley, in one spin–orbit branch), at A (one valley, shared by 3 bands of one spin, 0.01 eV lower), at a point near k = (0.11, 0.03, 0) (one valley, in one spin–orbit branch, 0.19 eV lower), at Γ (one valley, in one spin–orbit branch, 0.19 eV lower) and further off at other points. Here k is in the reciprocal axes of the conventional cell. Near the valence band's top the fit misses one of HSE06's own levels by 29 meV, so a valley there may be only the fit's, and the holes' masses and coefficients may be well off. Valleys with a barrier of under 15 meV between them count as one. Where the coupling parts the spins, a valley that is named for a point may lie beside it.", "The highest power factor is sought among the dopings of 10¹⁷ to 10²¹ per cm³ that give the coefficient the carriers' own sign, and leave the Fermi level within 0.5 eV of the gap. At 300, 600 and 900 K it is still rising at one of those limits."]}, "run_times": {"this_property": ["r²SCAN single point, 2 runs (18 atoms): 18 s (36 k-points) and 24 s (150 k-points) on 4 vCPUs (AMD EPYC).", "r²SCAN single point with band energies, 3 runs (18 atoms, 36 k-points): from 20 s (bands at 29 k-points) to 32 s (bands at 45 k-points) on 4 vCPUs (AMD EPYC), summing to 72 s.", "r²SCAN+SOC single point with band energies, 7 runs (18 atoms, 36 k-points): from 15 s (bands at 24 k-points) to 76 s (bands at 62 k-points) on 16 vCPUs, summing to 4.6 min.", "Gaussian-process model of a hybrid's correction to the bands, 4 runs: 2 to 3 s each on 4 vCPUs (AMD EPYC), summing to 10 s.", "HSE06+SOC single point with band energies, 4 runs (18 atoms, 18 k-points, light settings): from 51 s (bands at 9 k-points) to 2.6 min (bands at 12 k-points) on 32 vCPUs, summing to 7.7 min.", "BoltzTraP2, band interpolation and Boltzmann transport (18 atoms, 32 bands, 186 irreducible k-points): 9 s on 4 vCPUs (AMD EPYC).", "BoltzTraP2, band interpolation and search for valleys (18 atoms, 32 bands, 186 irreducible k-points): 3 s on 4 vCPUs (AMD EPYC).", "Together these used 5.5 vCPU-hours."]}}